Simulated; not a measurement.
{"material": "amorphous SiO₂/largely crystalline HfO₂ with an oxide layer of 50% Ho and 50% W", "family": "dipole layers between amorphous silica and largely crystalline hafnia", "design": {"dopant": "W", "codopant": "Ho", "share": 50}, "added_cations_1e14_per_cm2": {"Ho": 3.63, "W": 3.63}, "method": "Learned potentials made this structure. NEP89 quenched the two films, and PET-MAD relaxed them, and then, with every mass set to 25 u, melted the middle of the stack at 5000 K, held it at 3200 K for 4.5 ps, cooled it to 1400 K in 9 ps and then to 100 K, and relaxed it. r²SCAN in our DFT code at 500 eV (PAW, Γ point, dipole correction) then relaxed it for up to 12 steps, towards 0.12 eV/Å. Atoms tagged 0 stayed where the potentials put them, and those tagged 2 moved as one body. The undoped stacks' and crystalline oxides' values were calculated beforehand in our DFT code, with the same PAW files. A threshold shift is the vacuum step of a blank, which is the same stack with a layer of HfO₂, less this stack's. The learned potential is poor for open 4f shells, so it melted Y in place of Ho, and only the DFT relaxation tells the two apart. There Ho is trivalent, with its 4f electrons held in the core, so their levels are left out of the gap.", "check_against_measurements": "This method missed its check: for six elements, differences between mean shifts were 0.32 V off, where 0.25 was allowed and predicting no change gives 0.44. That supports a large change's direction, and not its size. The other quantities are unchecked. No measured shift was compared for Ho. No measured shift was compared for W.", "limits": "There is no silicon channel, gate metal or fixed charge, and the layer was put at the interface by hand. The potentials have no explicit long-range electrostatics. PET-MAD's energies favour large dipoles more than r²SCAN's do, so it probably exaggerates differences between layers. The slab's free faces can set its gap. The melt's height is fixed by an assumed volume for each oxide, which the added thickness mostly repeats.", "note": "This is one small glass. Its step scatters from glass to glass by 0.6 to 1.2 V, depending on the layer, so only the mean of many is a prediction. A state's shares are as our DFT code divides it among the atoms, and another division would give other shares.", "caution": "Some of these results are doubtful; see the notes after them.", "zero_of_the_shifts": "The blank only adds HfO₂ to HfO₂, which should shift nothing, yet its vacuum step lies 0.26 ± 0.05 V from that of the stack with no layer, for an unknown cause. So the zero of these shifts is unsure by about that much, and those from the blank were mostly more negative than the measured ones. This layer's mean shift is negative from the blank and positive from the stack with no layer, so the calculation doesn't show which way it moves a threshold.", "threshold_shift_of_all_cells_V": {"mean": -0.226, "standard_error": 0.082, "cells": 126, "mean_from_the_stack_with_no_layer": 0.037}, "r2SCAN": {"vacuum_step_hafnia_less_silica_eV": 0.497, "slab_gap_eV": 3.497, "highest_filled_state_shares": {"O": 0.95, "Si": 0.0, "Hf": 0.04, "Ho": 0.0, "W": 0.0}, "lowest_empty_state_shares": {"O": 0.41, "Si": 0.02, "Hf": 0.01, "Ho": 0.02, "W": 0.55}, "threshold_shift_V": -2.358, "largest_force_left_eV_per_angstrom": 0.111, "dopants": {"Ho": {"effective_coordination_number": 5.07, "oxygen_bond_angstrom": 2.228, "share_of_its_oxygens_on_Si": 0.16, "share_of_its_oxygens_on_Hf": 0.47}, "W": {"effective_coordination_number": 4.25, "oxygen_bond_angstrom": 1.809, "share_of_its_oxygens_on_Si": 0.22, "share_of_its_oxygens_on_Hf": 0.33}}, "Si_O_Si_bridges": 41, "oxygens_on_one_Si": 13, "O_O_bonds": 0}, "structure_from_the_learned_potentials": {"cell_angstrom": [10.5, 10.5, 30.0], "elements": "O O O O Si O Si O O O O O Si O O Si Si Si O Si Si O O O Si O Si O O Si O O O Si O O O O O Si Si O O Si O O O O O Si Si O O O O O O Si Si O Si O O O Si Si O O Si O O Si O Hf Hf O O O O O O O O O O O O Hf O O Hf Hf O O O Hf Hf O O Hf O Hf Hf O Hf Hf Hf Hf O O Hf O Hf O O O O O O O O O O Hf O O O O Hf Hf Hf Hf O O O O Hf O Hf O O Hf O O Ho O Ho O W O O O Ho O O W Ho O O O O O O O O W W O O O", "tags": "01001111001000010100011011110001001000001110110010001011111100011010110121211222221112211222122211121112112111222212111121112122211212222221211111111111111111111111111111", "positions_angstrom": [[7.958, 3.794, 7.675], [1.702, 10.339, 15.244], [5.118, 6.359, 5.375], [9.864, 5.05, 6.124], [2.931, 9.558, 9.692], [0.672, 3.278, 9.819], [3.143, 4.391, 10.993], [2.665, 0.562, 12.955], [9.252, 0.925, 7.826], [0.346, 1.408, 5.693], [4.569, 4.845, 11.58], [6.62, 9.999, 7.689], [1.799, 3.466, 8.637], [5.679, 4.941, 7.464], [5.818, 0.955, 5.516], [1.74, 7.335, 11.309], [1.825, 1.175, 6.371], [3.006, 0.579, 14.571], [1.164, 7.209, 6.582], [4.845, 2.131, 6.066], [5.746, 4.946, 5.831], [6.436, 3.641, 9.734], [7.118, 4.602, 12.091], [1.703, 10.051, 6.376], [2.134, 1.408, 11.7], [9.59, 6.737, 13.964], [7.217, 7.835, 11.093], [6.147, 6.977, 11.881], [5.318, 7.782, 7.704], [0.31, 5.913, 7.156], [3.46, 8.271, 6.03], [2.738, 2.947, 11.696], [8.858, 8.914, 8.855], [5.643, 9.071, 8.638], [2.947, 8.326, 10.751], [2.117, 8.838, 8.455], [7.311, 4.863, 5.366], [4.976, 3.59, 5.314], [1.847, 2.175, 7.659], [2.095, 8.552, 6.856], [9.571, 7.515, 9.465], [7.822, 9.089, 11.942], [7.694, 0.516, 10.076], [9.296, 1.217, 6.197], [10.387, 4.209, 12.377], [3.164, 3.927, 9.4], [4.357, 10.012, 8.956], [9.771, 6.56, 8.181], [8.41, 6.946, 10.449], [6.4, 3.652, 8.148], [5.002, 7.804, 6.104], [8.697, 2.614, 5.62], [0.435, 7.617, 10.305], [8.28, 0.032, 5.647], [8.799, 2.98, 10.814], [6.393, 8.537, 9.892], [0.514, 4.445, 17.364], [8.357, 10.434, 8.79], [7.254, 3.346, 11.094], [2.713, 5.426, 18.792], [6.719, 10.214, 6.051], [3.318, 1.574, 5.793], [5.481, 2.404, 7.576], [6.945, 0.421, 13.794], [10.357, 3.044, 11.196], [8.514, 4.124, 6.178], [2.373, 0.452, 10.362], [6.064, 8.851, 5.427], [5.791, 5.5, 12.429], [6.557, 2.069, 11.779], [1.253, 4.799, 7.888], [0.786, 7.652, 19.947], [6.325, 2.384, 22.862], [3.779, 9.408, 20.439], [7.79, 2.382, 24.254], [4.162, 10.061, 15.25], [7.677, 4.131, 20.846], [1.072, 5.885, 22.865], [1.073, 9.389, 22.862], [1.075, 2.388, 22.872], [9.048, 9.398, 22.664], [3.836, 7.638, 24.621], [5.004, 0.615, 20.968], [8.133, 9.779, 18.539], [10.176, 2.612, 18.949], [6.642, 4.13, 24.684], [3.799, 9.399, 22.665], [2.994, 9.119, 16.702], [4.051, 7.568, 17.184], [3.835, 4.136, 24.631], [5.212, 7.633, 23.155], [7.795, 5.882, 24.253], [0.227, 9.067, 19.365], [1.398, 7.637, 24.674], [9.051, 2.386, 22.672], [5.206, 0.635, 23.154], [3.828, 5.811, 20.471], [5.26, 9.463, 18.995], [7.864, 7.589, 20.067], [10.456, 0.638, 23.156], [6.721, 0.518, 17.052], [9.131, 3.663, 17.373], [6.348, 0.666, 19.211], [6.648, 7.633, 24.68], [1.148, 4.179, 19.371], [8.888, 9.344, 20.452], [7.795, 9.386, 24.251], [6.387, 3.993, 19.247], [5.109, 2.334, 19.061], [10.243, 0.701, 20.868], [2.545, 5.885, 24.251], [6.322, 9.384, 22.865], [2.543, 2.386, 24.259], [9.082, 4.137, 24.628], [2.34, 7.7, 20.346], [1.391, 0.635, 24.683], [9.261, 4.329, 15.288], [6.429, 3.462, 14.674], [2.212, 2.396, 19.033], [0.243, 6.234, 19.358], [9.082, 0.634, 24.629], [10.164, 7.636, 21.166], [5.005, 4.086, 20.965], [8.88, 5.837, 20.47], [6.639, 0.635, 24.68], [8.364, 5.058, 18.641], [3.833, 0.638, 24.627], [1.394, 4.139, 24.686], [10.46, 7.638, 23.152], [3.622, 2.367, 20.554], [8.894, 2.387, 20.569], [10.459, 4.134, 23.16], [7.709, 2.336, 18.902], [9.049, 5.888, 22.668], [9.087, 7.639, 24.621], [3.802, 5.882, 22.668], [2.544, 9.389, 24.249], [3.8, 2.39, 22.673], [5.207, 4.131, 23.159], [10.24, 4.148, 20.981], [6.323, 5.881, 22.869], [1.112, 0.683, 19.252], [4.786, 7.641, 21.009], [7.708, 0.539, 20.735], [2.39, 5.814, 16.714], [6.679, 6.427, 16.331], [6.119, 7.56, 18.198], [2.489, 0.544, 20.781], [10.23, 5.104, 14.028], [10.356, 0.334, 17.599], [2.519, 4.135, 20.909], [6.717, 3.891, 17.12], [5.745, 1.527, 15.355], [3.646, 1.986, 14.956], [2.176, 5.725, 11.166], [6.805, 0.228, 12.043], [0.4, 8.632, 14.524], [9.003, 9.592, 15.574], [1.356, 7.792, 12.784], [5.488, 5.714, 13.974], [4.238, 4.72, 16.221], [2.632, 9.952, 18.476], [1.338, 5.236, 14.675], [8.768, 1.917, 16.27], [1.535, 7.82, 16.165], [5.912, 4.895, 15.697], [8.698, 0.216, 16.906], [0.502, 1.678, 11.82], [5.425, 5.769, 19.108], [5.225, 10.172, 11.814]]}, "structure_after_r2SCAN": {"cell_angstrom": [10.5, 10.5, 30.0], "elements": "O O O O Si O Si O O O O O Si O O Si Si Si O Si Si O O O Si O Si O O Si O O O Si O O O O O Si Si O O Si O O O O O Si Si O O O O O O Si Si O Si O O O Si Si O O Si O O Si O Hf Hf O O O O O O O O O O O O Hf O O Hf Hf O O O Hf Hf O O Hf O Hf Hf O Hf Hf Hf Hf O O Hf O Hf O O O O O O O O O O Hf O O O O Hf Hf Hf Hf O O O O Hf O Hf O O Hf O O Ho O Ho O W O O O Ho O O W Ho O O O O O O O O W W O O O", "tags": "01001111001000010100011011110001001000001110110010001011111100011010110121211222221112211222122211121112112111222212111121112122211212222221211111111111111111111111111111", "positions_angstrom": [[7.958, 3.794, 7.675], [1.707, 9.871, 15.202], [5.118, 6.359, 5.375], [9.864, 5.05, 6.124], [2.946, 9.51, 9.711], [0.642, 3.205, 9.745], [3.152, 4.291, 11.001], [2.592, 0.462, 12.992], [9.252, 0.925, 7.826], [0.346, 1.408, 5.693], [4.588, 4.696, 11.587], [6.62, 9.999, 7.689], [1.799, 3.466, 8.637], [5.679, 4.941, 7.464], [5.818, 0.955, 5.516], [1.755, 7.238, 11.269], [1.825, 1.175, 6.371], [2.987, 0.181, 14.585], [1.164, 7.209, 6.582], [4.845, 2.131, 6.066], [5.746, 4.946, 5.831], [6.422, 3.59, 9.722], [7.182, 4.517, 12.022], [1.703, 10.051, 6.376], [2.107, 1.308, 11.731], [9.634, 6.348, 14.076], [7.186, 7.778, 11.078], [6.113, 6.856, 11.786], [5.318, 7.782, 7.704], [0.31, 5.913, 7.156], [3.46, 8.271, 6.03], [2.7, 2.855, 11.687], [8.858, 8.914, 8.855], [5.643, 9.071, 8.638], [2.962, 8.244, 10.728], [2.117, 8.838, 8.455], [7.311, 4.863, 5.366], [4.976, 3.59, 5.314], [1.847, 2.175, 7.659], [2.095, 8.552, 6.856], [9.574, 7.512, 9.468], [7.733, 9.026, 11.954], [7.633, 0.459, 10.059], [9.296, 1.217, 6.197], [10.356, 4.115, 12.191], [3.172, 3.859, 9.398], [4.357, 10.012, 8.956], [9.771, 6.56, 8.181], [8.419, 6.937, 10.446], [6.4, 3.652, 8.148], [5.002, 7.804, 6.104], [8.697, 2.614, 5.62], [0.463, 7.571, 10.264], [8.28, 0.032, 5.647], [8.768, 2.812, 10.713], [6.385, 8.484, 9.867], [0.603, 3.646, 17.067], [8.356, 10.429, 8.795], [7.249, 3.228, 11.062], [2.761, 4.609, 18.531], [6.719, 10.214, 6.051], [3.318, 1.574, 5.793], [5.481, 2.404, 7.576], [6.764, 0.29, 13.787], [10.32, 2.906, 11.091], [8.514, 4.124, 6.178], [2.371, 0.381, 10.379], [6.064, 8.851, 5.427], [5.835, 5.379, 12.375], [6.515, 1.989, 11.761], [1.253, 4.799, 7.888], [0.782, 6.819, 19.626], [6.344, 1.527, 22.555], [3.732, 8.576, 20.154], [7.808, 1.525, 23.948], [4.169, 9.59, 15.033], [7.703, 3.3, 20.544], [1.091, 5.028, 22.558], [1.091, 8.532, 22.555], [1.094, 1.531, 22.565], [9.066, 8.541, 22.357], [3.855, 6.781, 24.314], [4.996, -0.217, 20.686], [8.008, 8.922, 18.273], [10.196, 1.815, 18.645], [6.661, 3.273, 24.377], [3.818, 8.542, 22.358], [3.18, 8.435, 16.452], [4.136, 6.832, 16.945], [3.853, 3.279, 24.325], [5.231, 6.776, 22.848], [7.813, 5.024, 23.947], [0.209, 8.228, 19.049], [1.416, 6.78, 24.367], [9.069, 1.528, 22.366], [5.225, -0.222, 22.847], [3.874, 4.975, 20.185], [5.191, 8.682, 18.704], [7.872, 6.734, 19.808], [10.475, -0.219, 22.85], [6.626, -0.229, 16.823], [9.267, 2.905, 17.072], [6.325, -0.166, 18.994], [6.666, 6.776, 24.373], [1.208, 3.339, 19.088], [8.896, 8.517, 20.158], [7.813, 8.529, 23.944], [6.368, 3.147, 18.952], [5.078, 1.485, 18.754], [10.244, -0.144, 20.544], [2.563, 5.028, 23.944], [6.34, 8.527, 22.558], [2.562, 1.529, 23.952], [9.101, 3.28, 24.321], [2.334, 6.88, 20.037], [1.409, -0.222, 24.376], [9.248, 3.725, 15.057], [6.362, 3.08, 14.365], [2.221, 1.554, 18.738], [0.258, 5.405, 19.014], [9.1, -0.223, 24.322], [10.181, 6.779, 20.852], [5.024, 3.22, 20.66], [8.908, 4.975, 20.172], [6.658, -0.222, 24.373], [8.373, 4.176, 18.318], [3.851, -0.219, 24.321], [1.412, 3.282, 24.379], [10.478, 6.78, 22.845], [3.618, 1.516, 20.263], [8.903, 1.555, 20.268], [10.477, 3.277, 22.853], [7.685, 1.476, 18.633], [9.068, 5.03, 22.361], [9.105, 6.782, 24.314], [3.82, 5.025, 22.361], [2.562, 8.532, 23.942], [3.818, 1.533, 22.366], [5.225, 3.274, 22.852], [10.268, 3.319, 20.67], [6.342, 5.024, 22.562], [1.1, -0.139, 18.94], [4.815, 6.817, 20.671], [7.722, -0.298, 20.485], [2.4, 5.213, 16.531], [6.847, 5.704, 16.322], [6.196, 6.812, 18.136], [2.46, -0.288, 20.503], [10.221, 4.708, 13.949], [10.195, -0.468, 17.38], [2.538, 3.283, 20.628], [6.394, 3.067, 16.835], [5.68, 1.275, 15.521], [3.58, 1.533, 15.181], [2.209, 5.64, 11.111], [6.69, 0.147, 12.047], [0.402, 8.236, 14.552], [8.85, 8.939, 15.279], [1.334, 7.611, 12.745], [5.602, 5.557, 13.932], [4.166, 4.239, 15.823], [2.622, 9.152, 18.213], [1.353, 4.702, 14.535], [8.681, 1.202, 16.023], [1.648, 7.236, 15.962], [5.887, 4.414, 15.481], [8.544, -0.508, 16.66], [0.468, 1.566, 11.747], [5.468, 4.946, 18.861], [5.11, 10.118, 11.738]]}, "notes_on_the_results": {"known_limit": "Where our DFT code holds a lanthanide's 4f shell in the core, it uses pslibrary's PAW files with an added f projector. That projector was set by agreement with VASP, so a repeat in VASP isn't wholly independent. "}, "run_times": ["melt and quench of 2 cells with the learned potential PET-MAD, 64 runs (170 atoms): 2,266 to 6,085 s each on 4 vCPUs (AMD EPYC, Intel Xeon).", "r²SCAN relaxation in our DFT code, 127 runs (170 atoms): 151 to 2,371 s each on 16 vCPUs (AMD EPYC, Intel Xeon).", "HSE06 single point in our DFT code, 4 runs (170 atoms): 523 to 592 s each on 16 vCPUs (AMD EPYC)."]}